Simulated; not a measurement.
{"formula": "RbMn3Sb5", "space_group": "P6/mmm", "property": "plasma frequency and Fermi velocity", "method": {"name": "r²SCAN+rVV10", "program": "The DFT code and BoltzTraP2 26.3.1", "known_error": "In our tests on 28 metals, its plasma frequencies missed the measured ones by 13% in the median and were mostly too high, most of all in the magnets Fe and FeSn, at 1.7 and 2.6 times the measured."}, "notes": ["BoltzTraP2 interpolated the bands from 4488 irreducible k-points. The sums over the Fermi surface are at 300 K, without spin–orbit coupling. The plasma frequency is Drude's, unscreened. All electrons are taken to have one mean free path λ, which isn't calculated. Correlations that make electrons heavier are left out.", "These are the figures of the magnetic order that is given, and can change much with that order.", "The remaining notes are on the crystal's structure and ground state.", "r²SCAN+rVV10 can give a metal moments that are too large, or that the real one lacks, and can choose the wrong order.", "r²SCAN's large moments on Mn made several metals' volumes over 5% too large in our tests."], "caution": "The crystal's structure or ground state is in some doubt; see the notes after the results.", "values": {"plasma_frequency_eV": 3.64, "rms_fermi_velocity_1e5_m_per_s": 5.8, "resistivity_times_mean_free_path_1e-16_ohm_m2": 23.6, "lowest_plasma_frequency_eV": 0.37, "highest_plasma_frequency_eV": 4.45, "resistivity_times_mean_free_path_along_best_axis_1e-16_ohm_m2": 15.8, "resistivity_times_mean_free_path_along_worst_axis_1e-16_ohm_m2": null}, "structure": {"cell": {"a": 5.478, "c": 9.02}, "sites": [["Rb", "1a", 0, 0, 0], ["Mn", "3g", 0.5, 0, 0.5], ["Sb", "1b", 0, 0, 0.5], ["Sb", "4h", "1/3", "2/3", 0.2523]], "relaxed_in": "r²SCAN+rVV10", "starting_structure": "a calculated one from the Open Quantum Materials Database"}, "ground_state": {"method": "r²SCAN+rVV10", "program": "dft", "energy_above_hull_meV_per_atom": 72, "magnetic_order": "antiferromagnetic", "kind_of_order_is_decided_in_this_method": false}, "notes_on_the_results": {"notes": ["The plasma frequency is 4.45 eV in the ab plane and 0.37 along c, with a root mean square of 3.64. On their own k-mesh, these sums have 0.39 states per eV and atom at the Fermi level.", "The resistivity times λ is 15.8 × 10⁻¹⁶ Ω m² in the ab plane and 1300 along c, with a harmonic mean of 23.6. A product of over 999 isn't given as a value, since it is only rough, and the k-mesh's noise can make it far too low.", "The remaining notes are on the crystal's structure and ground state.", "The magnetic order is undecided, since the lowest states are too close to rank with confidence."]}, "run_times": {"this_property": ["r²SCAN+rVV10 single point with band energies, 25 runs (18 atoms, 243 k-points, spin-polarised): from 34 s (bands at 24 k-points) to 4.6 min (bands at 305 k-points) on 16 vCPUs, summing to 47 min.", "BoltzTraP2, band interpolation and Boltzmann transport, 6 runs (18 atoms, 16 bands): from 8 s (24 irreducible k-points) to 36 s (1,664 irreducible k-points) on 4 vCPUs (AMD EPYC), summing to 81 s.", "BoltzTraP2, band interpolation and Boltzmann transport (18 atoms, 16 bands, 4,488 irreducible k-points): 2.4 min on 32 vCPUs (AMD EPYC).", "Together these used 14 vCPU-hours."]}}